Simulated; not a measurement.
{"formula": "TlC3H2S", "space_group": "P-1", "property": "elastic stiffness", "method": {"name": "r²SCAN, from the stresses under strains of about 1% with the atoms relaxed, at 0 K", "program": "dft", "known_error": "In our tests of r²SCAN on semiconductors and insulators without moments, the bulk modulus was typically 6% from the measured one (167 crystals), and the shear modulus 4%, mostly too high (57)."}, "notes": ["The constants are the independent ones, in Voigt's notation, with x along a and y in the plane of a and b.", "The first three moduli are a polycrystal's, as Hill's means of Reuss's and Voigt's bounds, and they give the sound speeds and the Debye temperature. The hydrostatic bulk modulus is a single crystal's, in the limit of zero pressure. The minimum conductivity is Cahill's estimate of what vibrations alone would carry in the same solid fully disordered, at high temperature, and isn't the crystal's.", "Cahill's estimate counts every atom, as if the stiff vibrations within a molecule carried heat like the rest, so it may be far too high.", "An elastically stable crystal can still have unstable vibrations.", "The values leave out spin–orbit coupling.", "The remaining notes are on the crystal's structure and ground state.", "The gap in r²SCAN is typically 20 to 30% too narrow, by our tests.", "With spin–orbit coupling a gap in r²SCAN is usually too narrow, so it needn't be nearer the real one than the gap without."], "caution": "Some of these results are doubtful; see the notes after them.", "structure": {"cell": {"a": 6.598, "b": 6.981, "c": 9.55, "alpha": 71.03, "beta": 86.77, "gamma": 89.52}, "sites": [["Tl", "2i", 0.0426, 0.1181, 0.1377], ["Tl", "2i", 0.4995, 0.384, 0.8578], ["C", "2i", 0.0182, 0.5187, 0.3473], ["C", "2i", 0.1168, 0.3611, 0.6], ["C", "2i", 0.1346, 0.3789, 0.4507], ["C", "2i", 0.3637, 0.8625, 0.5953], ["C", "2i", 0.3782, 0.8824, 0.4457], ["C", "2i", 0.4849, 0.9793, 0.6534], ["H", "2i", 0.2092, 0.2514, 0.6768], ["H", "2i", 0.2567, 0.7531, 0.6684], ["H", "2i", 0.2825, 0.7879, 0.4059], ["H", "2i", 0.2396, 0.2819, 0.4147], ["S", "2i", 0.0407, 0.5401, 0.1577], ["S", "2i", 0.4614, 0.9589, 0.8425]], "relaxed_in": "r²SCAN", "starting_structure": "a measured one from the Crystallography Open Database"}, "values": {"bulk_modulus_GPa": 18.0, "shear_modulus_GPa": 7.8, "young_modulus_GPa": 20.3, "poisson_ratio": 0.31, "elastically_stable": true, "elastic_constants_GPa": {"C11": 29.2, "C12": 11.1, "C13": 8.3, "C22": 21.2, "C23": 14.6, "C33": 56.1, "C44": 8.8, "C55": 3.9, "C66": 9.1, "C14": -1.8, "C15": -0.5, "C16": 0.3, "C24": 1.6, "C25": 1.0, "C26": 0.9, "C34": 6.1, "C35": 4.8, "C36": 1.8, "C45": 1.8, "C46": 0.4, "C56": -0.3}, "density_g_per_cm3": 4.39, "hydrostatic_bulk_modulus_GPa": 16.6, "bulk_modulus_bounds_GPa": [16.6, 19.4], "shear_modulus_bounds_GPa": [6.3, 9.2], "universal_anisotropy_index": 2.5, "bulk_over_shear_modulus": 2.32, "young_moduli_along_x_y_z_GPa": [22.3, 14.4, 39.9], "linear_compressibilities_along_x_y_z_per_TPa": [18.9, 32.7, 8.46], "longitudinal_sound_speed_km_per_s": 2.54, "transverse_sound_speed_km_per_s": 1.33, "mean_sound_speed_km_per_s": 1.49, "debye_temperature_K": 180, "minimum_lattice_thermal_conductivity_W_per_m_K": 0.48}, "ground_state": {"method": "r²SCAN", "program": "dft", "energy_above_hull_meV_per_atom": 143, "magnetic_order": "none"}, "notes_on_the_results": {"notes": ["The crystal is so anisotropic that its polycrystal's shear modulus, and what follows from that, is only a rough guide."]}, "run_times": {"this_property": ["r²SCAN relaxation in a fixed cell for the elastic constants, 13 runs (28 atoms, 54 k-points): from 11 s (1 step) to 41 s (6 steps) on 16 vCPUs (AMD EPYC), summing to 5.4 min."]}}